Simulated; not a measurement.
{"material": "Pt₃Si on GaAs(001)", "family": "metallic compounds on III–V and II–VI semiconductors", "design": {"semiconductor": "GaAs", "face": "(001)", "contact": "Pt3Si"}, "name": "Pt₃Si on GaAs(001)", "semiconductor": "GaAs", "semiconductor_face": "(001)", "contact": "Pt3Si", "contact_structure": "cementite type", "contact_space_group": "Pnma", "spin": "none, so any magnetic order is left out", "terminating_element": null, "segregated_element": null, "method": "Periodic cells of alternating semiconductor and contact, each with two interfaces and its own orientation of the contact, which takes the strain. The learned potential PET-MAD chose each cell's endings and arrangement. Our DFT code then relaxed all but the semiconductor's middle in r²SCAN (PAW, 480 eV). A barrier joins r²SCAN's Fermi level to the bulk's HSE06 band edges through the electrostatic potential in that middle, with spin–orbit coupling in the valence edge. It and the interface energy are means of the cell's two interfaces. The interface energy is against the bulk semiconductor and the strained contact, whose strain energy is the learned potential's, at the chemical potentials given, which are in the middle of any range that is left free, and against the pure element for any added atoms. That with no reservoir has each cell at the potentials that favour it least, of those that the two crystals allow. A relaxation has settled once its forces are under 0.12 eV/Å and the next step promises under 0.03 eV, or once they are under 0.35 eV/Å and two steps have gained under 0.03 eV.", "check_against_measurements": {"summary": "This method failed its comparison with measurements on such contacts. Against 47 published barriers of cleanly laid contacts on III–V crystals, nearly all pure metals and two on an antimony-covered face, it was 0.30 eV off (root mean square), and 0.19 eV too low on average. The difference between two contacts on one crystal was 0.22 eV off, which is worse than the 0.17 eV of predicting none, though the difference between two semiconductors under one metal did beat that. These compounds, the ordered alloys and interface energies are unchecked. So these values are this method's, and aren't known to be a real contact's.", "properties": {}}, "notes": ["arsenic's chemical potential is against its layers as r²SCAN relaxed them, which lie much further apart than in grey arsenic", "every interface is clean and at 0 K; the search lets the outer 3 to 4 Å of each crystal mix, which for a reactive metal can take up most or all of the contact, as that may be only 11 Å thick", "the search is short and can miss the lowest arrangement, and the barriers have no image lowering or band bending", "the k-mesh is shifted to leave out the zone's centre, so states at a band's very edge aren't sampled; a negative barrier means that the Fermi level lies in the band, and its size is rough", "VASP supplied the band edges' small steps from the k-mesh to the true extrema, and the spin–orbit shift"], "electron_barrier_eV": 0.77, "hole_barrier_eV": 0.45, "hse06_band_gap_eV": 1.23, "interface_energy_J_per_m2": 0.41, "interface_energy_with_no_reservoir_J_per_m2": 0.88, "values_are": "means over the cells", "cells_without_a_result": 0, "barrier_standard_error_eV": 0.1, "barrier_standard_error_is": "from the 0.14 eV by which such a contact's cells usually scatter", "chemical_potentials_against_the_elements_eV": {"Ga": -0.45, "As": -0.45, "Pt": -0.36, "Si": -1.07}, "cells": [{"contact_face": "(010)", "contact_strains_percent": [2.3, 0.2], "area_angstrom2": 64.3, "formula": "As32Ga36Pt56Si16", "electron_barrier_eV": 0.76, "hole_barrier_eV": 0.47, "interface_energy_J_per_m2": 0.36, "k_mesh": [4, 4, 1], "largest_force_eV_per_angstrom": 0.048, "relaxation_settled": true, "thickest_mixed_layer_angstrom": 0.0, "contact_atoms": 72, "contact_atoms_over_3.6_angstrom_from_the_semiconductors": 52, "structure_from_the_learned_potential": {"lattice_angstrom": [[8.019, 0.0, 0.0], [0.0, 8.019, 0.0], [4.073, 4.116, 41.008]], "species": ["Pt", "Pt", "Pt", "Pt", "Si", "Si", "Si", "Si", "Pt", "Pt", "Pt", "Pt", "Pt", "Pt", "Pt", "Pt", "Ga", "Ga", "Ga", "Ga", "As", "As", "As", "As", "Ga", "Ga", "Ga", "Ga", "As", "As", "As", "As", "Ga", "Ga", "Ga", "Ga", "As", "As", "As", "As", "Ga", "Ga", "Ga", "Ga", "As", "As", "As", "As", "Ga", "Ga", "Ga", "Ga", "As", "As", "As", "As", "Ga", "Ga", "Ga", "Ga", "As", "As", "As", "As", "Ga", "Ga", "Ga", "Ga", "As", "As", "As", "As", "Ga", "Ga", "Ga", "Ga", "As", "As", "As", "As", "Ga", "Ga", "Ga", "Ga", "Pt", "Pt", "Pt", "Pt", "Pt", "Pt", "Pt", "Pt", "Si", "Si", "Si", "Si", "Pt", "Pt", "Pt", "Pt", "Pt", "Pt", "Pt", "Pt", "Pt", "Pt", "Pt", "Pt", "Si", "Si", "Pt", "Pt", "Si", "Si", "Pt", "Pt", "Pt", "Pt", "Pt", "Pt", "Pt", "Pt", "Pt", "Pt", "Si", "Si", "Si", "Si", "Pt", "Pt", "Pt", "Pt", "Pt", "Pt", "Pt", "Pt", "Pt", "Pt", "Pt", "Pt"], "cartesian_positions_angstrom": [[6.178, 1.39, -13.583], [2.168, 5.399, -13.583], [1.808, 2.166, -13.628], [5.818, 6.176, -13.628], [0.218, 0.183, -13.403], [4.228, 4.193, -13.403], [4.293, -0.075, -13.075], [0.284, 3.935, -13.074], [2.113, 7.937, -11.964], [6.123, 3.928, -11.964], [0.014, 6.07, -11.815], [4.024, 2.06, -11.815], [-0.002, 1.904, -11.547], [4.008, 5.914, -11.547], [5.981, 7.963, -11.196], [1.972, 3.953, -11.196], [2.094, 1.736, -10.093], [6.104, 5.746, -10.093], [1.962, 6.188, -10.041], [5.972, 2.178, -10.041], [2.004, 3.995, -8.599], [6.014, 8.005, -8.599], [6.014, 3.994, -8.42], [2.005, 8.004, -8.42], [3.975, 4.023, -7.099], [7.985, 0.013, -7.099], [4.045, 8.004, -7.1], [0.036, 3.994, -7.1], [4.009, 6.013, -5.668], [4.011, 2.003, -5.687], [8.021, 6.012, -5.687], [8.019, 2.003, -5.668], [6.015, 2.005, -4.253], [6.015, 6.015, -4.253], [2.005, 2.005, -4.253], [2.005, 6.015, -4.253], [6.015, 4.01, -2.835], [6.015, 0.0, -2.835], [2.005, 4.01, -2.835], [2.005, 0.0, -2.835], [0.0, 0.0, -1.418], [0.0, 4.01, -1.418], [4.01, 0.0, -1.418], [4.01, 4.01, -1.418], [0.0, 2.005, 0.0], [0.0, 6.015, 0.0], [4.01, 2.005, 0.0], [4.01, 6.015, 0.0], [2.005, 6.015, 1.418], [2.005, 2.005, 1.418], [6.015, 6.015, 1.418], [6.015, 2.005, 1.418], [2.005, 0.0, 2.835], [2.005, 4.01, 2.835], [6.015, 0.0, 2.835], [6.015, 4.01, 2.835], [4.01, 4.01, 4.253], [4.01, 0.0, 4.253], [8.019, 4.01, 4.253], [8.019, 0.0, 4.253], [4.007, 6.014, 5.666], [4.009, 2.004, 5.676], [8.02, 6.014, 5.679], [8.017, 2.004, 5.668], [6.001, 6.024, 7.088], [1.993, 2.014, 7.088], [2.014, 6.01, 7.093], [6.022, 2.001, 7.091], [6.012, 4.013, 8.503], [2.0, 0.004, 8.504], [2.003, 4.008, 8.528], [6.015, 8.019, 8.528], [4.024, 3.97, 9.939], [0.014, 7.979, 9.941], [8.002, 4.047, 9.935], [3.992, 0.037, 9.933], [0.0, 2.005, 11.253], [4.01, 6.014, 11.252], [4.003, 2.004, 11.437], [-0.007, 6.014, 11.438], [5.819, 6.083, 12.882], [1.809, 2.073, 12.882], [6.266, 1.94, 12.926], [2.256, 5.95, 12.927], [4.047, 2.056, 14.028], [0.037, 6.066, 14.028], [2.089, 0.023, 14.383], [6.099, 4.033, 14.383], [5.937, 8.027, 14.646], [1.927, 4.017, 14.646], [0.06, 1.92, 14.802], [4.069, 5.93, 14.802], [8.07, 7.76, 15.902], [4.06, 3.75, 15.902], [3.793, 7.806, 16.26], [7.803, 3.797, 16.259], [6.614, 5.874, 16.417], [2.605, 1.864, 16.417], [5.817, 2.219, 16.461], [1.808, 6.229, 16.461], [5.531, 7.923, 17.877], [1.521, 3.913, 17.877], [0.127, 1.253, 17.761], [4.137, 5.262, 17.76], [4.147, 2.4, 18.648], [0.137, 6.41, 18.648], [6.628, 3.966, 18.52], [2.618, 7.976, 18.521], [4.469, 0.3, 20.062], [0.459, 4.31, 20.062], [1.756, 2.239, 20.066], [5.766, 6.248, 20.066], [4.451, 4.294, 20.047], [0.442, 0.285, 20.047], [6.471, 1.618, 20.053], [2.462, 5.628, 20.053], [6.62, 3.989, 21.531], [2.61, 7.999, 21.531], [4.15, 2.465, 21.566], [0.14, 6.474, 21.566], [5.638, 7.959, 22.278], [1.629, 3.95, 22.278], [0.101, 1.482, 22.315], [4.111, 5.492, 22.315], [7.814, 3.649, 23.793], [3.805, 7.659, 23.793], [7.804, 7.64, 23.782], [3.795, 3.63, 23.782], [5.863, 2.332, 23.779], [1.854, 6.342, 23.779], [2.473, 1.633, 23.791], [6.482, 5.643, 23.791], [5.694, 7.961, 25.2], [1.684, 3.952, 25.2], [0.123, 1.467, 25.327], [4.132, 5.477, 25.326], [4.188, 2.578, 25.968], [0.178, 6.588, 25.968], [6.851, 3.963, 26.076], [2.842, 7.973, 26.076]]}, "structure_relaxed_in_r2scan": {"lattice_angstrom": [[8.019, 0.0, 0.0], [0.0, 8.019, 0.0], [4.084, 4.074, 40.964]], "species": ["Pt", "Pt", "Pt", "Pt", "Si", "Si", "Si", "Si", "Pt", "Pt", "Pt", "Pt", "Pt", "Pt", "Pt", "Pt", "Ga", "Ga", "Ga", "Ga", "As", "As", "As", "As", "Ga", "Ga", "Ga", "Ga", "As", "As", "As", "As", "Ga", "Ga", "Ga", "Ga", "As", "As", "As", "As", "Ga", "Ga", "Ga", "Ga", "As", "As", "As", "As", "Ga", "Ga", "Ga", "Ga", "As", "As", "As", "As", "Ga", "Ga", "Ga", "Ga", "As", "As", "As", "As", "Ga", "Ga", "Ga", "Ga", "As", "As", "As", "As", "Ga", "Ga", "Ga", "Ga", "As", "As", "As", "As", "Ga", "Ga", "Ga", "Ga", "Pt", "Pt", "Pt", "Pt", "Pt", "Pt", "Pt", "Pt", "Si", "Si", "Si", "Si", "Pt", "Pt", "Pt", "Pt", "Pt", "Pt", "Pt", "Pt", "Pt", "Pt", "Pt", "Pt", "Si", "Si", "Pt", "Pt", "Si", "Si", "Pt", "Pt", "Pt", "Pt", "Pt", "Pt", "Pt", "Pt", "Pt", "Pt", "Si", "Si", "Si", "Si", "Pt", "Pt", "Pt", "Pt", "Pt", "Pt", "Pt", "Pt", "Pt", "Pt", "Pt", "Pt"], "cartesian_positions_angstrom": [[6.168, 1.469, -13.579], [2.158, 5.479, -13.579], [1.811, 2.188, -13.598], [5.82, 6.197, -13.598], [0.164, 0.199, -13.306], [4.174, 4.209, -13.306], [4.306, -0.039, -13.042], [0.296, 3.971, -13.042], [2.127, 7.953, -11.957], [6.137, 3.943, -11.957], [0.013, 6.077, -11.765], [4.023, 2.067, -11.765], [0.009, 1.91, -11.518], [4.019, 5.92, -11.518], [6.003, 7.964, -11.235], [1.994, 3.954, -11.235], [2.081, 1.746, -10.058], [6.091, 5.756, -10.058], [1.952, 6.18, -10.04], [5.961, 2.17, -10.04], [2.011, 3.988, -8.614], [6.021, 7.998, -8.614], [6.014, 3.981, -8.416], [2.005, 7.991, -8.416], [3.971, 4.011, -7.111], [7.981, 0.002, -7.111], [4.051, 7.994, -7.117], [0.042, 3.984, -7.117], [4.01, 6.006, -5.674], [4.012, 1.994, -5.692], [8.021, 6.003, -5.692], [8.02, 1.996, -5.674], [6.015, 2.005, -4.253], [6.015, 6.015, -4.253], [2.005, 2.005, -4.253], [2.005, 6.015, -4.253], [6.015, 4.01, -2.835], [6.015, 0.0, -2.835], [2.005, 4.01, -2.835], [2.005, 0.0, -2.835], [0.0, 0.0, -1.418], [0.0, 4.01, -1.418], [4.01, 0.0, -1.418], [4.01, 4.01, -1.418], [0.0, 2.005, 0.0], [0.0, 6.015, 0.0], [4.01, 2.005, 0.0], [4.01, 6.015, 0.0], [2.005, 6.015, 1.418], [2.005, 2.005, 1.418], [6.015, 6.015, 1.418], [6.015, 2.005, 1.418], [2.005, 0.0, 2.835], [2.005, 4.01, 2.835], [6.015, 0.0, 2.835], [6.015, 4.01, 2.835], [4.01, 4.01, 4.253], [4.01, 0.0, 4.253], [8.019, 4.01, 4.253], [8.019, 0.0, 4.253], [4.014, 6.015, 5.673], [4.015, 2.005, 5.688], [8.024, 6.014, 5.687], [8.023, 2.005, 5.672], [6.008, 6.023, 7.105], [1.998, 2.013, 7.105], [2.022, 6.008, 7.108], [6.033, 1.998, 7.108], [6.022, 4.012, 8.521], [2.013, 0.002, 8.521], [2.017, 4.009, 8.549], [6.025, 8.019, 8.549], [4.038, 3.971, 9.97], [0.028, 7.981, 9.969], [8.012, 4.056, 9.962], [4.003, 0.046, 9.962], [0.022, 2.011, 11.265], [4.032, 6.021, 11.266], [4.023, 2.005, 11.467], [0.013, 6.014, 11.467], [5.841, 6.079, 12.892], [1.831, 2.069, 12.892], [6.268, 1.94, 12.911], [2.258, 5.95, 12.911], [4.059, 2.028, 14.084], [0.049, 6.038, 14.084], [2.094, 0.003, 14.373], [6.104, 4.013, 14.373], [5.946, 8.017, 14.619], [1.936, 4.008, 14.619], [0.061, 1.895, 14.809], [4.07, 5.904, 14.81], [8.055, 7.735, 15.891], [4.045, 3.726, 15.891], [3.805, 7.856, 16.172], [7.815, 3.847, 16.172], [6.556, 5.87, 16.433], [2.546, 1.86, 16.433], [5.827, 2.208, 16.452], [1.817, 6.217, 16.452], [5.485, 7.927, 17.851], [1.475, 3.917, 17.851], [0.097, 1.231, 17.75], [4.106, 5.241, 17.75], [4.16, 2.437, 18.627], [0.151, 6.447, 18.627], [6.658, 3.984, 18.518], [2.648, 7.994, 18.518], [4.485, 0.337, 20.04], [0.476, 4.346, 20.04], [1.769, 2.264, 20.048], [5.779, 6.273, 20.048], [4.488, 4.324, 20.016], [0.478, 0.314, 20.016], [6.48, 1.634, 20.04], [2.471, 5.644, 20.04], [6.667, 4.019, 21.525], [2.657, 8.029, 21.525], [4.158, 2.536, 21.562], [0.148, 6.546, 21.562], [5.561, 7.948, 22.261], [1.551, 3.938, 22.261], [0.068, 1.427, 22.299], [4.078, 5.437, 22.299], [7.784, 3.606, 23.805], [3.774, 7.615, 23.805], [7.763, 7.618, 23.783], [3.754, 3.608, 23.783], [5.836, 2.312, 23.774], [1.826, 6.322, 23.774], [2.455, 1.615, 23.783], [6.465, 5.625, 23.783], [5.661, 7.94, 25.197], [1.651, 3.93, 25.197], [0.107, 1.431, 25.306], [4.117, 5.441, 25.306], [4.183, 2.606, 25.97], [0.174, 6.615, 25.97], [6.87, 3.98, 26.068], [2.86, 7.99, 26.068]]}}, {"contact_face": "(101)", "contact_strains_percent": [5.9, 1.3], "area_angstrom2": 64.3, "formula": "As28Ga32Pt39Si12", "electron_barrier_eV": 0.79, "hole_barrier_eV": 0.44, "interface_energy_J_per_m2": 0.46, "rough_electron_barriers_at_the_semiconductors_upper_and_lower_faces_from_the_field_in_its_middle_eV": [0.74, 0.84], "k_mesh": [4, 4, 1], "largest_force_eV_per_angstrom": 0.089, "relaxation_settled": true, "thickest_mixed_layer_angstrom": 0.0, "contact_atoms": 51, "contact_atoms_over_3.6_angstrom_from_the_semiconductors": 32, "structure_from_the_learned_potential": {"lattice_angstrom": [[8.019, 0.0, 0.0], [0.0, 8.019, 0.0], [1.857, -2.521, 33.715]], "species": ["Si", "Pt", "Pt", "Si", "Pt", "Pt", "Si", "Si", "Pt", "Pt", "Pt", "Pt", "Pt", "Pt", "Pt", "Pt", "Ga", "Ga", "Ga", "Ga", "As", "As", "As", "As", "Ga", "Ga", "Ga", "Ga", "As", "As", "As", "As", "Ga", "Ga", "Ga", "Ga", "As", "As", "As", "As", "Ga", "Ga", "Ga", "Ga", "As", "As", "As", "As", "Ga", "Ga", "Ga", "Ga", "As", "As", "As", "As", "Ga", "Ga", "Ga", "Ga", "As", "As", "As", "As", "Ga", "Ga", "Ga", "Ga", "As", "As", "As", "As", "Ga", "Ga", "Ga", "Ga", "Pt", "Pt", "Pt", "Si", "Pt", "Pt", "Pt", "Pt", "Si", "Si", "Si", "Pt", "Pt", "Pt", "Pt", "Pt", "Pt", "Pt", "Pt", "Si", "Si", "Pt", "Pt", "Pt", "Pt", "Si", "Si", "Pt", "Pt", "Pt", "Pt", "Pt", "Pt", "Pt", "Pt"], "cartesian_positions_angstrom": [[4.009, 4.522, -13.886], [2.505, 2.578, -13.618], [5.506, 2.581, -13.632], [4.017, 0.618, -13.457], [1.879, 5.626, -13.594], [6.152, 5.621, -13.594], [0.007, 8.036, -13.082], [0.006, 4.144, -12.933], [2.149, 0.062, -11.986], [5.885, 0.062, -11.977], [0.004, 1.998, -11.706], [4.015, 5.974, -11.724], [0.004, 6.178, -11.551], [4.015, 2.065, -11.341], [6.084, 4.016, -11.263], [1.942, 4.018, -11.258], [2.112, 6.267, -10.082], [5.919, 6.266, -10.081], [6.077, 1.787, -9.991], [1.951, 1.786, -9.994], [6.022, 4.028, -8.656], [1.998, 4.028, -8.655], [6.031, 7.999, -8.365], [1.985, 7.999, -8.367], [4.01, 4.011, -7.216], [8.02, 4.01, -7.21], [4.008, 0.021, -6.999], [-0.001, 7.985, -6.965], [4.01, 5.978, -5.687], [4.01, 2.06, -5.677], [8.02, 5.945, -5.658], [8.02, 2.041, -5.684], [6.015, 2.005, -4.253], [6.015, 6.015, -4.253], [2.005, 2.005, -4.253], [2.005, 6.015, -4.253], [6.015, 4.01, -2.835], [6.015, 0.0, -2.835], [2.005, 4.01, -2.835], [2.005, 0.0, -2.835], [0.0, 0.0, -1.418], [0.0, 4.01, -1.418], [4.01, 0.0, -1.418], [4.01, 4.01, -1.418], [0.0, 2.005, 0.0], [0.0, 6.015, 0.0], [4.01, 2.005, 0.0], [4.01, 6.015, 0.0], [2.005, 6.015, 1.418], [2.005, 2.005, 1.418], [6.015, 6.015, 1.418], [6.015, 2.005, 1.418], [2.005, 0.0, 2.835], [2.005, 4.01, 2.835], [6.015, 0.0, 2.835], [6.015, 4.01, 2.835], [4.01, 4.01, 4.253], [4.01, 0.0, 4.253], [8.019, 4.01, 4.253], [8.019, 0.0, 4.253], [4.05, 6.008, 5.691], [3.972, 2.005, 5.657], [8.068, 6.013, 5.679], [8.004, 2.01, 5.674], [5.98, 2.016, 7.052], [6.082, 6.026, 7.103], [1.981, 2.025, 7.1], [2.051, 6.048, 7.108], [1.963, 4.035, 8.506], [2.038, 0.041, 8.536], [6.008, 0.047, 8.542], [5.879, 3.958, 8.591], [0.049, 7.826, 9.942], [4.016, 7.794, 9.979], [3.866, 4.25, 10.026], [0.062, 4.366, 10.008], [6.888, 2.183, 10.154], [4.022, 6.031, 11.688], [-0.005, 6.104, 11.678], [5.854, 2.342, 12.235], [7.743, 0.723, 12.308], [4.163, 0.658, 12.327], [3.634, 3.373, 12.4], [0.254, 3.417, 12.48], [5.988, 6.858, 12.832], [1.982, 5.367, 12.833], [1.946, 1.685, 12.943], [1.826, 7.529, 13.926], [5.896, 3.514, 14.279], [7.632, 5.728, 14.338], [4.108, 5.744, 14.371], [1.866, 3.955, 14.736], [5.863, 7.82, 15.004], [3.536, 1.638, 14.952], [0.125, 1.648, 14.967], [5.871, 5.579, 16.157], [5.846, 1.963, 16.033], [4.102, 4.004, 16.494], [7.656, 4.037, 16.503], [3.272, 7.26, 16.509], [0.399, 7.251, 16.527], [1.829, 1.211, 16.648], [1.856, 5.291, 16.782], [4.323, 1.602, 17.814], [7.385, 1.623, 17.805], [1.862, 3.136, 18.036], [5.846, 7.142, 17.882], [1.855, 8.192, 18.888], [5.871, 4.328, 18.695], [3.333, 5.603, 18.775], [0.384, 5.605, 18.795]]}, "structure_relaxed_in_r2scan": {"lattice_angstrom": [[8.019, 0.0, 0.0], [0.0, 8.019, 0.0], [1.884, -2.502, 33.686]], "species": ["Si", "Pt", "Pt", "Si", "Pt", "Pt", "Si", "Si", "Pt", "Pt", "Pt", "Pt", "Pt", "Pt", "Pt", "Pt", "Ga", "Ga", "Ga", "Ga", "As", "As", "As", "As", "Ga", "Ga", "Ga", "Ga", "As", "As", "As", "As", "Ga", "Ga", "Ga", "Ga", "As", "As", "As", "As", "Ga", "Ga", "Ga", "Ga", "As", "As", "As", "As", "Ga", "Ga", "Ga", "Ga", "As", "As", "As", "As", "Ga", "Ga", "Ga", "Ga", "As", "As", "As", "As", "Ga", "Ga", "Ga", "Ga", "As", "As", "As", "As", "Ga", "Ga", "Ga", "Ga", "Pt", "Pt", "Pt", "Si", "Pt", "Pt", "Pt", "Pt", "Si", "Si", "Si", "Pt", "Pt", "Pt", "Pt", "Pt", "Pt", "Pt", "Pt", "Si", "Si", "Pt", "Pt", "Pt", "Pt", "Si", "Si", "Pt", "Pt", "Pt", "Pt", "Pt", "Pt", "Pt", "Pt"], "cartesian_positions_angstrom": [[4.008, 4.497, -13.854], [2.492, 2.542, -13.621], [5.523, 2.548, -13.641], [4.02, 0.611, -13.439], [1.887, 5.618, -13.588], [6.134, 5.616, -13.583], [0.011, 8.071, -13.021], [-0.0, 4.148, -12.909], [2.162, 0.059, -11.985], [5.873, 0.06, -11.98], [0.007, 2.016, -11.677], [4.014, 5.97, -11.712], [0.004, 6.186, -11.55], [4.015, 2.1, -11.355], [6.079, 4.028, -11.283], [1.947, 4.03, -11.281], [2.121, 6.27, -10.066], [5.903, 6.269, -10.065], [6.048, 1.79, -9.985], [1.984, 1.796, -9.983], [6.017, 4.037, -8.663], [2.002, 4.039, -8.661], [6.031, 8.006, -8.36], [1.993, 8.008, -8.362], [4.01, 4.008, -7.232], [8.019, 4.015, -7.233], [4.012, 0.017, -6.995], [0.002, 7.988, -6.971], [4.009, 5.971, -5.687], [4.01, 2.063, -5.678], [8.02, 5.945, -5.664], [8.02, 2.048, -5.688], [6.015, 2.005, -4.253], [6.015, 6.015, -4.253], [2.005, 2.005, -4.253], [2.005, 6.015, -4.253], [6.015, 4.01, -2.835], [6.015, 0.0, -2.835], [2.005, 4.01, -2.835], [2.005, 0.0, -2.835], [0.0, 0.0, -1.418], [0.0, 4.01, -1.418], [4.01, 0.0, -1.418], [4.01, 4.01, -1.418], [0.0, 2.005, 0.0], [0.0, 6.015, 0.0], [4.01, 2.005, 0.0], [4.01, 6.015, 0.0], [2.005, 6.015, 1.418], [2.005, 2.005, 1.418], [6.015, 6.015, 1.418], [6.015, 2.005, 1.418], [2.005, 0.0, 2.835], [2.005, 4.01, 2.835], [6.015, 0.0, 2.835], [6.015, 4.01, 2.835], [4.01, 4.01, 4.253], [4.01, 0.0, 4.253], [8.019, 4.01, 4.253], [8.019, 0.0, 4.253], [4.051, 6.017, 5.702], [3.942, 2.004, 5.644], [8.052, 6.015, 5.688], [7.987, 2.007, 5.675], [5.94, 2.003, 7.034], [6.078, 6.015, 7.147], [1.962, 2.018, 7.105], [2.04, 6.059, 7.113], [1.988, 4.034, 8.496], [2.001, 0.05, 8.561], [5.976, 0.06, 8.547], [5.891, 3.924, 8.576], [0.013, 7.835, 9.986], [3.987, 7.781, 9.989], [3.896, 4.234, 10.018], [0.11, 4.418, 9.998], [6.987, 2.248, 10.173], [3.994, 6.005, 11.681], [-0.034, 6.097, 11.702], [5.826, 2.327, 12.18], [7.682, 0.726, 12.379], [4.183, 0.625, 12.34], [3.605, 3.34, 12.404], [0.323, 3.397, 12.481], [5.944, 6.796, 12.867], [1.966, 5.358, 12.827], [1.939, 1.643, 12.95], [1.854, 7.496, 13.937], [5.919, 3.536, 14.215], [7.629, 5.744, 14.351], [4.152, 5.744, 14.367], [1.886, 3.974, 14.737], [5.867, 7.862, 15.008], [3.502, 1.64, 14.971], [0.169, 1.64, 15.0], [5.891, 5.589, 16.165], [5.862, 2.023, 15.991], [4.126, 4.005, 16.486], [7.672, 4.051, 16.504], [3.302, 7.248, 16.497], [0.413, 7.221, 16.529], [1.84, 1.171, 16.681], [1.881, 5.273, 16.809], [4.395, 1.616, 17.806], [7.359, 1.642, 17.792], [1.882, 3.096, 18.028], [5.87, 7.144, 17.87], [1.888, 8.195, 18.898], [5.894, 4.347, 18.693], [3.336, 5.599, 18.774], [0.438, 5.587, 18.804]]}}], "notes_on_the_results": {"notes": ["the search could add or remove atoms at the chemical potentials given, as if from a reservoir, and the interface energy includes what that gained; had the two crystals been their only source, with pure elements left over, the same cells would give 0.88 J/m², or less if those elements reacted in turn", "the calculated gap is 0.2 to 0.4 eV narrower than the measured one"]}, "run_times": ["structure search with the learned potential PET-MAD, 2 runs (111 to 140 atoms): 775 to 857 s each on 16 vCPUs (AMD EPYC).", "r²SCAN relaxation in our DFT code, 2 runs (111 to 140 atoms): 157 to 403 s each on 16 vCPUs (Intel Xeon).", "r²SCAN single point in our DFT code (140 atoms): 1,239 s on 16 vCPUs (AMD EPYC).", "r²SCAN single point in our DFT code (111 atoms): 236 s on 16 vCPUs (AMD EPYC)."]}